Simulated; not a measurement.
{"formula": "Rb8Au5Cl", "space_group": "I-4", "property": "electric field gradients and quadrupole couplings", "method": {"name": "r²SCAN", "program": "dft", "known_error": "These runs use's own PAW data, which differ from the ground state's."}, "notes": ["The gradients are for atoms at rest. Vzz is the tensor's principal value of largest size. A coupling is the size of eQVzz/h, for the isotope's tabulated quadrupole moment Q (Stone, IAEA, INDC(NDS)-0833, 2021). A site's number counts its element's sites in the structure's order.", "Spin–orbit coupling is left out, which can move the gradients at and beside Au. In our tests it moved some heavy elements' by next to nothing, and Bi's in Bi₂Se₃ by over half."], "caution": "Some of these results are doubtful; see the notes after them.", "values": {"sites": {"Rb1": {"Vzz_1e21_V_per_m2": -1.49, "asymmetry": 0.47, "isotope": "87Rb", "quadrupole_coupling_size_MHz": 4.82, "highest_NQR_line_MHz": 2.5}, "Rb2": {"Vzz_1e21_V_per_m2": -1.86, "asymmetry": 0.32, "isotope": "87Rb", "quadrupole_coupling_size_MHz": 6.0, "highest_NQR_line_MHz": 3.05}, "Au1": {"Vzz_1e21_V_per_m2": 1.14, "asymmetry": 0.0, "Vzz_axis": "along c", "isotope": "197Au", "quadrupole_coupling_size_MHz": 15.0, "highest_NQR_line_MHz": 7.52}, "Au2": {"Vzz_1e21_V_per_m2": 3.58, "asymmetry": 0.16, "Vzz_axis": "at 38° to its shortest bond (to Rb)", "isotope": "197Au", "quadrupole_coupling_size_MHz": 47.4, "highest_NQR_line_MHz": 23.8}, "Cl": {"Vzz_1e21_V_per_m2": 0.59, "asymmetry": 0.0, "isotope": "35Cl", "quadrupole_coupling_size_MHz": 1.16, "highest_NQR_line_MHz": 0.579}}}, "structure": {"cell": {"a": 10.283, "c": 10.28}, "sites": [["Rb", "8g", 0.0723, 0.1816, 0.2979], ["Rb", "8g", 0.0746, 0.3264, 0.9505], ["Au", "2a", 0, 0, 0], ["Au", "8g", 0.125, 0.2497, 0.6238], ["Cl", "2c", 0, 0.5, 0.25]], "relaxed_in": "r²SCAN", "starting_structure": "a calculated one from the Alexandria database"}, "ground_state": {"method": "r²SCAN", "program": "dft", "energy_above_hull_meV_per_atom": 41, "magnetic_order": "none"}, "notes_on_the_results": {"notes": ["At Au1, a coarser mesh of k-points changes the gradient by 10%.", "By Löwdin's projections in the DFT code, Au1's d orbitals hold 9.95 electrons, and dxy + dx²−y² − (dxz + dyz)/2 − dz² is 0.00, with z along the axis of Vzz; Au2's d orbitals hold 9.95 electrons, and dxy + dx²−y² − (dxz + dyz)/2 − dz² is 0.00, with z along the axis of Vzz. These counts move charge from anions to cations, so they compare only between sites with like neighbours, and to about 0.03 electron. A positive imbalance makes Vzz more positive, but uneven p orbitals, which aren't counted, often outweigh it.", "The gradient at Au1 and Au2 is less sure than the known error says. Those of linear gold(I) were 11 to 38% too small, and those of square-planar gold(III) up to 1.9 mm/s off, most of all where the measured one is near zero.", "At Rb1, Rb2 and Cl, a coarser mesh of k-points may change the gradient by up to a quarter, or by 0.04 × 10²¹ V/m² where it is small.", "The remaining notes are on the crystal's structure and ground state.", "The ground state's Fermi level lies about 0.2 eV above a gap of about 2.9 eV, with 2 electrons between them for every 14 atoms."]}, "run_times": {"this_property": ["r²SCAN single point with electric field gradients (14 atoms, 7×7×7 k-mesh): 1.8 min on 4 vCPUs (Intel Xeon).", "r²SCAN single point with electric field gradients on a coarser k-mesh as a check (14 atoms, 192 k-points): 1.7 min on 4 vCPUs (Intel Xeon).", "r²SCAN single point (14 atoms, 192 k-points): 35 s on 16 vCPUs (Intel Xeon).", "Together these used 23 vCPU-minutes."]}}